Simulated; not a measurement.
{"formula": "K3CeCu2Cl9", "space_group": "C2/m", "property": "band gap", "method": {"name": "HSE06, without phonons or spin–orbit coupling", "program": "dft", "known_error": "In our tests HSE06 and r²SCAN disagreed on which magnets are half-metals, as on Co₂MnSi and Co₂FeSi, and we have no test of one spin's gap against measurement."}, "notes": ["HSE06 exaggerates a metal's splitting of the spins, and can make a half-metal of one that really has no such gap, or no moments.", "The calculation keeps the crystal's symmetry, so it could miss a gap that needs orbitals or charges to order, or atoms to pair.", "The remaining notes are on the crystal's structure and ground state.", "r²SCAN leaves the 4f electron of trivalent Ce at the Fermi level, which can make an insulator a metal. A partly filled 4f shell has several states in r²SCAN, and a calculation can end in one that is up to 0.1 eV per atom above the lowest. r²SCAN binds monovalent Cu in halides too weakly against divalent Cu and the metal, by 0.3 to 0.5 eV for each Cu atom in our tests against measurement. So it makes the real CuCl, CuBr and CuI unstable, and halides with less Cu too stable.", "Without a U, r²SCAN+rVV10 can turn an insulating oxide or halide with moments into a metal.", "r²SCAN+rVV10 can give a metal moments that are too large, or that the real one lacks, and can choose the wrong order."], "caution": "Some of these results are doubtful; see the notes after them.", "values": {"band_gap_eV": 0.0, "gap_of_one_spin_eV": 4.49, "sizes_of_the_largest_moments_within_atomic_spheres_μB": {"Ce": 0.98, "Cu": 0.36}}, "structure": {"cell": {"a": 12.62, "b": 6.922, "c": 8.951, "beta": 92.74}, "sites": [["K", "2a", 0, 0, 0], ["K", "4i", 0.3298, 0, 0.7207], ["Ce", "2c", 0, 0, 0.5], ["Cu", "4i", 0.3347, 0, 0.1407], ["Cl", "2b", 0, 0.5, 0], ["Cl", "4e", 0.25, 0.25, 0], ["Cl", "4i", 0.1483, 0, 0.2976], ["Cl", "8j", 0.1074, 0.2644, 0.6675]], "relaxed_in": "r²SCAN+rVV10", "starting_structure": "a calculated one from the Alexandria database"}, "ground_state": {"method": "r²SCAN+rVV10", "program": "dft", "energy_above_hull_meV_per_atom": 66, "band_gap_eV": 0.0, "magnetic_order": "ferromagnetic"}, "notes_on_the_results": {"notes": ["The bands touch, cross or nearly do, so any gap is under 0.05 eV.", "The band edges aren't followed once the gap has closed, so how far the bands overlap or have crossed is unknown.", "It is a half-metal in HSE06: the majority spin has a gap of 4.49 eV, with the Fermi level about 0.8 eV above the gap's lower edge.", "HSE06's state is the lower of two that were found with the d or f orbitals filled differently, by 4 meV per atom.", "In r²SCAN+rVV10 it isn't a half-metal.", "HSE06's run for the gap ends with other moments than the ground state's: the net moment per formula unit goes from 1.53 to 2.00 μB.", "The remaining notes are on the crystal's structure and ground state.", "The crystal's relaxation began in space group P-3m1 with 15 atoms in the primitive cell, and didn't keep that symmetry.", "The ground state's Fermi level lies about 0.4 eV below a gap of about 0.6 eV, with 1 hole between them for every 15 atoms."]}, "run_times": {"this_property": ["HSE06 single point with band energies (15 atoms, 36 k-points, bands at 7 k-points, spin-polarised): 39 min on 16 vCPUs (Intel Xeon).", "HSE06 single point with band energies, 4 runs (15 atoms, 36 k-points, spin-polarised): from 5.2 min (bands at 7 k-points) to 13 min (bands at 15 k-points) on 32 vCPUs (Intel Xeon), summing to 33 min.", "PBEsol+U single point, 2 runs (15 atoms, 9 k-points, spin-polarised): 69 to 70 s each on 4 vCPUs (Intel Xeon).", "PBEsol+U search for the lowest filling of the orbitals (15 atoms, 9 k-points, spin-polarised, light settings): 96 s on 4 vCPUs (Intel Xeon).", "Together these used 28 vCPU-hours."]}}